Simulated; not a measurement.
{"formula": "CrNi3Sb4", "space_group": "P-3m1", "property": "magnetocrystalline anisotropy and orbital moments", "method": {"name": "r²SCAN with spin–orbit coupling, in the projected form, by second variation, summed by tetrahedra", "program": "dft", "known_error": "On 20 ferromagnetic metals in our tests, given their measured structures and orders, it had the measured easy direction for 16 and the anisotropy constant within a factor of two for 10, but another order can reverse its sign. r²SCAN has no unique form for spins that can tilt. On 60 random magnets with small cells, in the DFT code but with smearing, older PAW data and coarser k-meshes, the spin–orbit part in its multicollinear form, which we trust less, differed from the projected form's by a median of 21%, and had the other sign for 6. In the projected form, second variation came within 10% of self-consistent runs for 56 of the 58 of those that had both."}, "notes": ["The anisotropy is for 0 K, and includes the dipolar energy. We haven't tested the orbital moments against measurements.", "An element's sites are numbered as they come in the structure.", "The remaining notes are on the crystal's structure and ground state.", "r²SCAN puts the magnetic metals Cr, Fe and Co too low in energy beside many of their compounds, so one that has been made can seem unstable, most of all where that element is among its competing phases.", "r²SCAN can give a metal moments that are too large, or that the real one lacks, and can choose the wrong order."], "caution": "The crystal's structure or ground state is in some doubt; see the notes after the results.", "structure": {"cell": {"a": 3.979, "c": 10.576}, "sites": [["Cr", "1a", 0, 0, 0], ["Ni", "1b", 0, 0, 0.5], ["Ni", "2c", 0, 0, 0.2572], ["Sb", "2d", "1/3", "2/3", 0.1457], ["Sb", "2d", "1/3", "2/3", 0.6199]], "relaxed_in": "r²SCAN", "starting_structure": "a calculated one from the Materials Project"}, "values": {"anisotropy_constant_MJ_per_m3": -0.32, "anisotropy_energy_meV_per_magnetic_atom": -0.29, "easy_plane_at_right_angles_to": "c", "direction_is_clear_of_the_k_point_error": true, "field_that_turns_it_out_of_the_plane_T": 2.7, "spin_magnetisation_T": 0.3, "orbital_moments_μB": {"spins along c": {"Cr": -0.012, "Ni1": 0.006, "Ni2": 0.006}, "spins along a": {"Cr": -0.005, "Ni1": 0.007, "Ni2": 0.013}}}, "ground_state": {"method": "r²SCAN", "program": "dft", "energy_above_hull_meV_per_atom": 21, "magnetic_order": "ferromagnetic", "kind_of_order_is_decided_in_this_method": false}, "notes_on_the_results": {"notes": ["Spin–orbit coupling is added to the collinear state by second variation. In r²SCAN the spin moments within atomic spheres are Cr 3.36, Ni1 −0.06, Ni2 0.19, Sb1 −0.08 μB.", "The spins lie in the plane at right angles to c. Along c they cost 0.294 meV per magnetic atom more, so K = −0.325 MJ/m³, to within about 0.031 from the k-points and how they are summed.", "In meV per magnetic atom, the energy along a less that along c is made of −0.237 from spin–orbit coupling in second variation with smearing, −0.007 from removing the smearing and −0.050 from the dipolar fields between the atoms (without a sample's shape). Half the change in each element's spin–orbit energy is Cr −0.015, Ni −0.123, Sb −0.128. That splits what two elements cause together equally between them, and would add up to the first part if second order were exact.", "Orbital moments are means over a site's atoms, projected on orthogonalised (Löwdin) atomic orbitals, in second variation, and positive where parallel to the atom's spin.", "As a magnet it has no easy axis, and so no magnetic hardness.", "The dipolar part is summed over the spin density of the run without spin–orbit coupling. It leaves out each atom's field on itself, taking an atom to be all the points that lie nearest to it. With touching spheres as the atoms, it would be −0.054 meV per magnetic atom, in place of −0.050.", "In its projected form, r²SCAN sees the spin density only along the direction that is being tested, so a tilt of the spins away from that direction has no exchange field.", "The finest k-mesh has 3,200 points. The directions' energies are summed on it by tetrahedra, which have no smearing but converge more slowly with the k-mesh. The density, the spin and orbital moments and the elements' shares have a Gaussian smearing of 0.1 eV. The PAW data and the cutoff, of 528 eV, are the defaults of the DFT code.", "The remaining notes are on the crystal's structure and ground state.", "The magnetic order is undecided, since the lowest states are too close to rank with confidence."]}, "run_times": {"this_property": ["r²SCAN single point (8 atoms, 400 k-points, spin-polarised): 20 s on 4 vCPUs (Intel Xeon).", "NumPy and SciPy, dipolar sum over the spin density: 4 s on 4 vCPUs (Intel Xeon).", "r²SCAN single point with force-theorem magnetic anisotropy, continued from the converged state (8 atoms, 400 k-points, 3,200-point k-mesh for the non-self-consistent bands, spin-polarised): 3.2 min on 4 vCPUs (Intel Xeon).", "Together these used 14 vCPU-minutes."]}}